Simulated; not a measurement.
{"formula": "RuAl", "space_group": "Pm-3m", "property": "relaxed structure and formation energy", "method": {"name": "r²SCAN", "program": "dft", "known_error": "On alloys and other crystals with few anions or none in our tests, it missed measured formation enthalpies by 0.05 eV per atom and volumes by 1.5% on average."}, "notes": ["A learned potential took the relaxation's first steps, and DFT finished it. No distortion of lower symmetry was looked for, except any that an order of spins or orbitals brings, so the crystal may be unstable against one.", "The hull is built from a list of measured and predicted phases of these elements, in the same method. Most of those were relaxed by a learned potential and then loosely by DFT, which in a few left the potential's cell as it was.", "In our tests the cohesive energies of 22 transition metals missed by 0.4 eV per atom on average, and a compound carries its elements' errors in proportion.", "The states at the Fermi level are averaged over about 0.1 eV.", "The formation energy is relative to hcp Ru and fcc Al.", "Our list of phases has no other structure of this formula, so none was compared."], "structure": {"cell": {"a": 2.982}, "sites": [["Ru", "1a", 0, 0, 0], ["Al", "1b", 0.5, 0.5, 0.5]], "relaxed_in": "r²SCAN", "before_relaxation": {"source": "a measured one from the Crystallography Open Database", "space_group": "Pm-3m", "cell": {"a": 2.992}, "sites": [["Ru", "1a", 0, 0, 0], ["Al", "1b", 0.5, 0.5, 0.5]]}}, "values": {"formation_energy_eV_per_atom": -0.712, "energy_above_hull_meV_per_atom": 0, "cohesive_energy_eV_per_atom": 5.66, "band_gap_eV": 0.0, "states_at_fermi_level_per_eV_per_atom": 0.77, "unenhanced_sommerfeld_coefficient_mJ_per_K2_per_mol_of_atoms": 1.82, "density_g_per_cm3": 8.02, "volume_Å3_per_atom": 13.26, "magnetic_order": "none", "dimensions_of_bonding": 3, "is_polar": false, "nearest_neighbours_Å": {"Ru–Al": 2.58}, "neighbours": {"Ru": "8 Al at 2.58 Å and 6 Ru at 2.98 Å", "Al": "8 Ru at 2.58 Å and 6 Al at 2.98 Å"}, "lowest_mixture_of_other_formulas": [{"formula": "Ru2Al3", "space_group": "I4/mmm", "share_of_atoms": 0.833, "formation_energy_eV_per_atom": -0.766, "structure_is_from": "the Materials Project"}, {"formula": "Ru", "share_of_atoms": 0.167}], "energy_above_that_mixture_meV_per_atom": -74}, "measured": ["Measured at an unlisted temperature: a = 2.992 Å (Acta Metallurgica 41, 863, 1993; COD 1527371). The relaxed volume is 1.0% smaller.", "The measured enthalpy of formation is −0.643 ± 0.017 eV per atom, by direct synthesis calorimetry, taken here to be of the form with space group Pm-3m (Jung and Kleppa, Metallurgical Transactions B, 1992).", "The measured bulk modulus is 208 GPa, on a polycrystal (quoted by Mehl et al., 1994).", "The measured isotropic shear modulus is 106 GPa, on a polycrystal (quoted by Mehl et al., 1994).", "The measured isotropic Young's modulus is 267 GPa, on a bulk sample (quoted by Ott et al., Advanced Engineering Materials, 2024).", "The measured isotropic Poisson's ratio is 0.28, on a polycrystal (quoted by Mehl et al., 1994).", "The measured hardness is about 3.04 GPa, a Vickers microhardness, on a bulk sample (quoted by Ott et al., Advanced Engineering Materials, 2024).", "The measured melting point is 2333 K (quoted by Ott et al., Advanced Engineering Materials, 2024).", "The measured resistivity is 14.3 μΩ cm, at 300 K, by the van der Pauw method, on a polycrystal (Anderson, thesis, 1996).", "A measured enthalpy of formation is usually for about 298 K, and from the elements in their standard states. It includes zero-point motion and the heat that the compound and its elements take up from 0 K, which a calculated formation energy leaves out.", "Measured: density 7.95 g/cm³ (B2).", "Measured: formation enthalpy -120 kJ/mol, or -0.64 eV/atom.", "Measured: formation enthalpy -124.1 kJ/mol (powder, direct synthesis calorimetry).", "Measured: volume 13.39 Å³/atom (diffraction)."], "notes_on_the_results": {"notes": ["The relaxed crystal is itself among the listed phases, one from the Materials Project, and the Materials Project or the COD lists a sample in its space group.", "No lower state came from starting with parallel or opposed spins."]}, "run_times": {"relaxation_and_ground_state": ["r²SCAN single point, 8 runs: from 1 s (2 atoms, 2,048 k-points, light settings) to 11 s (2 atoms, 2,048 k-points, spin-polarised, light settings) on 4 vCPUs, summing to 43 s.", "r²SCAN relaxation, 2 runs (2 atoms): 6 s (3,456 k-points, 4 steps) and 16 s (8,788 k-points, 3 steps) on 4 vCPUs.", "r²SCAN single point with band energies (2 atoms, 13×13×13 k-mesh, bands at 288 k-points): 5 s on 4 vCPUs (Intel Xeon).", "Together these used 4.7 vCPU-minutes."]}}